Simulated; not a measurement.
{"formula": "CaLaMg2Ag4", "space_group": "R-3m", "property": "Bader charges", "method": {"name": "r²SCAN, with Bader's analysis of the density", "program": "our DFT code", "known_error": "In our tests on over 100 crystals, our DFT code's and VASP's mean charges of an element differed by 0.01 e in the median, and by about 0.3 e at most, in perchlorates, where our DFT code's match a calculation with all the electrons."}, "notes": ["Sites are numbered by element in the order of the structure's list, and are given only where an element's atoms differ by 0.05 e or more.", "A Bader charge is not an oxidation state: in a salt it's usually smaller, and in an alloy it also counts how the atoms share the space.", "Our own script averages the atoms' charges, and gives any maximum of the density on a bond between two like atoms of a non-metal or metalloid to those atoms.", "Electrons between the atoms, as in an electride, count as an atom's unless the density has a maximum there."], "caution": "The crystal's structure or ground state is in some doubt; see the notes after the results.", "structure": {"cell": {"a": 5.088, "c": 24.333}, "sites": [["Ca", "3a", 0, 0, 0], ["La", "3b", 0, 0, 0.5], ["Mg", "6c", 0, 0, 0.2508], ["Ag", "6c", 0, 0, 0.1239], ["Ag", "6c", 0, 0, 0.3708]], "relaxed_in": "r²SCAN", "starting_structure": "a calculated one from the Alexandria database"}, "values": {"mean_charges_e": {"Ca": 1.37, "La": 1.37, "Mg": 1.35, "Ag": -1.36}, "charges_of_unlike_sites_e": {"Ag1": -1.4, "Ag2": -1.32}, "mean_basin_volumes_Å3": {"Ca": 13.8, "La": 22.7, "Mg": 9.0, "Ag": 31.9}}, "ground_state": {"method": "r²SCAN", "program": "our DFT code", "energy_above_hull_meV_per_atom": 48, "magnetic_order": "none"}, "notes_on_the_results": {"notes": ["The remaining notes are on the crystal's structure and ground state.", "Started from a learned potential's guess instead, DFT relaxes the crystal into another form, with space group R-3m and 23.51 Å³ per atom, which is 12 meV per atom lower, and which the energy above the hull doesn't count."]}, "run_times": {"this_property": ["Our DFT code, r²SCAN single point with Bader charges (8 atoms, 500 k-points): 23 s on 4 vCPUs (AMD EPYC)."]}}